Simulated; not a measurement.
{"formula": "Sc2V2O7", "space_group": "Fd-3m", "property": "surface energy and band edges", "of": {"face": "(3 1 1)", "terminations": ["2 O, with Sc3V at 0.25 Å beneath it as cut", "O, with 2 O at 0.29 Å beneath it as cut"]}, "method": {"name": "r²SCAN+U (U = 1 eV on V) on a slab", "program": "dft"}, "notes": ["The cut breaks 18.0 Sc–O (2.10 to 2.33 Å) and 9.0 V–O (1.91 Å) bonds per nm², for the two new faces together.", "The slab's two sides differ, so its energy and stress are their means, and any pair of numbers is in the order of the terminations.", "With a U, the d or f electrons at a face may have several states, and no other was sought.", "The slab is bare and stoichiometric. A learned potential (PET-OMat) chose its cut.", "The remaining notes are on the crystal's structure and ground state.", "r²SCAN+U can choose the wrong magnetic order, or give one to a crystal that really has none.", "A U can give moments to a compound with one d electron that really has none, as it does the metal SrVO₃, and VO₂, whose ions really pair."], "caution": "Some of these results are doubtful; see the notes after them.", "values": {"mean_surface_energy_J_per_m2": null, "ionisation_energy_eV": null, "electron_affinity_eV": null}, "structure": {"origin_choice": 2, "cell": {"a": 9.694}, "sites": [["Sc", "16c", 0, 0, 0], ["V", "16d", 0.5, 0.5, 0.5], ["O", "8a", 0.125, 0.125, 0.125], ["O", "48f", 0.4128, 0.125, 0.125]], "relaxed_in": "r²SCAN+U (U = 1 eV on V)", "starting_structure": "a calculated one from the Alexandria database", "slab": {"atoms": 132, "thickness_A": 17.5, "surface_cell": {"a": 6.85, "b": 11.87, "gamma": 106.8}}}, "ground_state": {"method": "r²SCAN+U", "program": "dft", "energy_above_hull_meV_per_atom": 56, "magnetic_order": "ferromagnetic"}, "notes_on_the_results": {"notes": ["Those differ slightly, which adds to the error of any difference between the runs, and can by itself fail a check.", "As cut, the slab has an electric field inside, from a polar cut or from charge that passes between its sides, and it wasn't relaxed. Another termination of this face needn't have one. Such a field tilts a slab's levels, and makes its energy depend on its thickness. So its figures are unreliable, and none is given as a value.", "The remaining notes are on the crystal's structure and ground state.", "Another structure of this formula, one from the Materials Project in space group C2/m, lies 38 meV per atom below the crystal.", "The gap depends on the magnetic order: on the k-points of the final runs in r²SCAN+U, an order with opposed spins at +5.1 meV per V has a gap about 0.4 eV wider than the given order's."], "on_the_method": {"known_error": "None applies, since it gives no value."}}, "run_times": {"this_property": ["The learned potential PET-OMat, first guess at the structure, which DFT may not use (22 atoms): 8 s on 4 vCPUs (Intel Xeon).", "The learned potential PET-OMat, screening and relaxations of candidate slabs, 6 runs: from 2.8 min (at most 96 atoms, 1 face) to 13 min (at most 200 atoms, 4 faces) on 16 vCPUs (AMD EPYC), summing to 42 min.", "r²SCAN+U single point, with its SCF unconverged (66 atoms, 25 k-points, spin-polarised, cell with vacuum): 29 min on 16 vCPUs (AMD EPYC).", "r²SCAN+U single point, with its SCF unconverged (66 atoms, 64 k-points, spin-polarised, cell with vacuum): 36 min on 32 vCPUs (AMD EPYC).", "r²SCAN+U single point, 5 runs (spin-polarised, cell with vacuum): from 20 min (66 atoms, 64 k-points) to 2.5 h (110 atoms, 48 k-points) on 32 vCPUs, summing to 5.3 h.", "r²SCAN+U single point, 4 runs (22 atoms, spin-polarised): from 44 s (150 k-points) to 86 s (180 k-points) on 4 vCPUs (AMD EPYC), summing to 3.8 min.", "r²SCAN+U single point, 16 runs (spin-polarised): from 48 s (22 atoms, 160 k-points) to 41 min (176 atoms, 10 k-points, cell with vacuum) on 16 vCPUs, summing to 2.5 h.", "r²SCAN+U single point, 7 runs (spin-polarised, cell with vacuum): from 9.4 min (132 atoms, 40 k-points) to 51 min (176 atoms, 32 k-points) on 32 vCPUs (AMD EPYC), summing to 3.4 h.", "r²SCAN+U single point, out of memory (66 atoms, 64 k-points, spin-polarised, cell with vacuum): 12 s on 16 vCPUs (AMD EPYC).", "r²SCAN+U relaxation in a fixed cell, 9 runs (spin-polarised): from 98 s (22 atoms, 175 k-points, 6 steps) to 29 min (132 atoms, 8 k-points, cell with vacuum, 29 steps) on 16 vCPUs (AMD EPYC), summing to 1.9 h.", "r²SCAN+U relaxation in a fixed cell (132 atoms, 24 k-points, spin-polarised, cell with vacuum, 6 steps): 12 min on 32 vCPUs (AMD EPYC).", "r²SCAN+U single point with band energies, 2 runs (22 atoms, bands at 1 k-point, spin-polarised): 10 s (3×3×3 k-mesh) and 14 s (5×5×5 k-mesh) on 4 vCPUs (AMD EPYC).", "HSE06 single point with band energies (22 atoms, 3×3×3 k-mesh, bands at 1 k-point, spin-polarised): 13 s on 16 vCPUs (AMD EPYC).", "Together these used 392 vCPU-hours.", "These runs were for 8 cuts of its faces together."]}}